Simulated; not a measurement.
{"formula": "NaBaPdH3", "space_group": "P6_3/mmc", "property": "point defect", "of": {"defect": "Na vacancy"}, "method": {"name": "r²SCAN supercell at one k-point, searched from several starting structures in PBEsol, corrected for its size, and set against HSE06's band edges", "program": "VASP 6.6.1, with our DFT code for the band edges and the permittivity, and pydefect 0.10.1 for the correction"}, "notes": ["Charges from +3 to −1 were calculated, in a supercell of 72 atoms whose images lie 10.5 Å apart. There, at one mean-value k-point, away from Γ, VASP relaxed 17 defect structures with PBEsol, and then, with r²SCAN, the best at each charge that the defect held. A relaxation stops, often at its first step in the second functional, once it is predicted to gain under 4 meV more in the first or 8 meV in the second, and that gain is counted. One that runs out of steps may have up to 50 meV left. The size correction (after Kumagai and Oba) uses a static permittivity of 12.8 to 17.0 by axis.", "The remaining notes are on the crystal's structure and ground state.", "The gap in r²SCAN is typically 20 to 30% too narrow, by our tests."], "caution": "Some of these results are doubtful; see the notes after them.", "structure": {"cell": {"a": 6.066, "c": 6.055}, "sites": [["Na", "2a", 0, 0, 0], ["Ba", "2c", "1/3", "2/3", 0.25], ["Pd", "2d", "1/3", "2/3", 0.75], ["H", "6h", 0.8312, 0.6624, 0.25]], "relaxed_in": "r²SCAN", "starting_structure": "a measured one from the Crystallography Open Database"}, "values": {"host_band_gap_eV": 2.34, "stable_charges": [1, 0, -1], "transition_levels": [{"charges": "+1/0", "above_valence_band_eV": 0.61, "below_conduction_band_eV": 1.73}, {"charges": "0/-1", "above_valence_band_eV": 0.69, "below_conduction_band_eV": 1.66}], "formation_energy_with_fermi_level_at_valence_band_top_eV": {"+3": 1.22, "+2": 0.99, "+1": 0.73, "0": 1.34, "-1": 2.02}, "formation_energy_with_fermi_level_in_mid_gap_eV": 0.85, "growth_for_these_energies": {"chemical_potentials_from_elements_at_0_K_eV": {"Na": -0.04}, "in_equilibrium_with": ["solid Ba₂PdH₄ from the Materials Project", "solid BaPd₂ from the Materials Project", "solid NaH from the Materials Project"]}, "unpaired_electrons": {"+1": 0, "0": 1, "-1": 0}, "capture_of_a_carrier": {"charge_before": 0, "captures": "electron", "zero_phonon_line_eV": 1.66, "relaxation_energy_eV": 0.52, "mean_phonon_energy_meV": 65, "huang_rhys_factor": null, "classical_barrier_to_nonradiative_capture_eV": 0.63, "emission_peak_if_radiative_eV": 1.14, "emission_width_at_300_K_eV": 0.47}}, "ground_state": {"method": "r²SCAN", "program": "our DFT code", "energy_above_hull_meV_per_atom": 0, "magnetic_order": "none"}, "notes_on_the_results": {"notes": ["Aligned by the mean electrostatic potential, HSE06's valence-band top lies 0.44 eV below r²SCAN's, and its conduction-band bottom 0.12 eV above r²SCAN's, whose gap is 1.78 eV with the supercell's settings. Unless it is said below, a deep level stays put while those edges move, so its depth changes by that edge's shift.", "At a charge of +1, one H atom nearby moves 1.0 Å away from the site, and then has 1 Pd at 1.69 Å, while one other H atom moves 1.0 Å away from the site. At a charge of 0, with one unpaired electron and 62% of the atoms' spin on two Pd, its 6 nearest H (at first 2.33 Å away) move by up to 0.5 Å outwards. At a charge of −1, its 6 nearest H (at first 2.33 Å away) move about 0.1 Å outwards.", "By these energies the crystal can't form from H₂ at 1000 K and 1 bar (−0.71 eV for H), so the growth that needs the least of that gas is taken, whether or not it is the best.", "At a charge of 0 the defect can capture an electron from the conduction-band bottom, which frees 1.66 eV. The atoms then move, by 5.0 amu^½ Å in mass-weighted distance, and give 0.52 eV to phonons, so the emission peaks at 1.14 eV. Of that relaxation, 0.19 eV is the correction for the cell's size, mostly for the ions' polarisation beyond it. The motion and its forces are only those within the cell. By the forces that set off that motion, the phonons' mean energy is 65 meV, and so the Huang–Rhys factor is 7.9. That makes the band 0.43 eV wide at half its height in the cold, and 0.47 eV at 300 K. The two states' parabolas cross 0.63 eV up, which is the classical barrier to capture without light. Any error in HSE06's gap passes into these energies. Stiff modes rule the phonons' mean energy, and far softer ones the atoms' motion, so that Huang–Rhys factor can't be trusted. In our tests in GaN, this method's emission peaks were 0.15 to 0.9 eV too low.", "With the Fermi level less than 0.32 eV below the conduction-band bottom its energy is below zero, so it would form until it had pushed the Fermi level back.", "At a charge of +3 and +2, where it isn't stable, the last carriers may be the band's own, which only so small a cell holds near the defect. The charge 0 is stable by only 0.04 eV, which is within this method's error, so it may not be stable at all. Only the nearest neighbours are listed, so longer bonds may be left out."], "on_the_method": {"known_error": "This sort of defect wasn't checked systematically, but donors' levels deeper than 0.1 eV were 0.4 eV from measured ones on average, and anion vacancies' 0.6 eV; formation energies were 0.5 eV off for Schottky and Frenkel pairs, nearly all in halides, and a like calculation of neutral oxygen vacancies was 0.8 eV off."}}, "run_times": {"this_property": ["Our DFT code, r²SCAN single point (12 atoms, 4×4×4 k-mesh): 4 s on 4 vCPUs (AMD EPYC).", "Our DFT code, HSE06 single point with band energies (12 atoms, 4×4×4 k-mesh, bands at 4 k-points): 53 s on 16 vCPUs (Intel Xeon).", "Our DFT code, r²SCAN single point with band energies (12 atoms, 5×5×5 k-mesh, bands at 4 k-points): 11 s on 4 vCPUs (Intel Xeon).", "Our DFT code, r²SCAN DFPT Γ-point phonons, permittivity and Born charges with their ground state (12 atoms, 5×5×5 k-mesh, further k-points of its own for the field's response): 29 s on 16 vCPUs (Intel Xeon).", "Our DFT code, r²SCAN DFPT Γ-point phonons with their ground state (12 atoms, 7×7×7 k-mesh): 37 s on 16 vCPUs (Intel Xeon).", "pydefect, finite-size charge corrections, 28 runs: 2 to 4 s each on 4 vCPUs (AMD EPYC), summing to 78 s.", "Its runs, timed or not, include those on the perfect crystal, and any on an element, but not those behind its hull of competing phases."]}}